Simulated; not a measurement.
{"formula": "Tl4BiCl7", "space_group": "C2/m", "property": "Bader charges", "method": {"name": "r²SCAN+rVV10, with Bader's analysis of the density", "program": "our DFT code", "known_error": "In our tests on over 100 crystals, our DFT code's and VASP's mean charges of an element differed by 0.01 e in the median, and by about 0.3 e at most, in perchlorates, where our DFT code's match a calculation with all the electrons."}, "notes": ["A Bader charge is not an oxidation state: in a salt it's usually smaller, and in an alloy it also counts how the atoms share the space.", "Our own script averages the atoms' charges, and gives any maximum of the density on a bond between two like atoms of a non-metal or metalloid to those atoms.", "The values leave out spin–orbit coupling.", "The remaining notes are on the crystal's structure and ground state.", "Without spin–orbit coupling, the gap in r²SCAN+rVV10 of a compound of Pb, Bi or Po can be far wider than the real one, as it is in PbTe and Bi₂Te₃.", "With spin–orbit coupling a gap in r²SCAN+rVV10 is usually too narrow, so it needn't be nearer the real one than the gap without."], "values": {"mean_charges_e": {"Tl": 0.74, "Bi": 1.75, "Cl": -0.67}, "mean_basin_volumes_Å3": {"Tl": 31.8, "Bi": 19.6, "Cl": 31.2}}, "structure": {"cell": {"a": 19.53, "b": 5.357, "c": 7.191, "beta": 103.87}, "sites": [["Tl", "4i", 0.2983, 0, 0.7816], ["Tl", "4i", 0.4166, 0, 0.3668], ["Bi", "2a", 0, 0, 0], ["Cl", "2b", 0, 0.5, 0], ["Cl", "4i", 0.0765, 0, 0.3634], ["Cl", "4i", 0.124, 0, 0.8915], ["Cl", "4i", 0.2719, 0, 0.3449]], "relaxed_in": "r²SCAN+rVV10", "starting_structure": "a calculated one from the Alexandria database"}, "ground_state": {"method": "r²SCAN+rVV10", "program": "our DFT code", "energy_above_hull_meV_per_atom": 64, "magnetic_order": "none"}, "run_times": {"this_property": ["Our DFT code, r²SCAN+rVV10 single point with Bader charges (12 atoms, 120 k-points): 22 s on 16 vCPUs (Intel Xeon)."]}}